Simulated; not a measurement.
{"material": "TiC on InP(001)", "family": "semiconductors under one contact", "design": {"semiconductor": "InP", "face": "(001)", "contact": "TiC"}, "name": "TiC on InP(001)", "semiconductor": "InP", "semiconductor_face": "(001)", "contact": "TiC", "contact_structure": "rock salt", "contact_space_group": "Fm-3m", "spin": "none, so any magnetic order is left out", "terminating_element": null, "segregated_element": null, "method": "Periodic cells of alternating semiconductor and contact, each with two interfaces and its own orientation of the contact, which takes the strain. The learned potential PET-MAD chose each cell's endings and arrangement. Our DFT code then relaxed all but the semiconductor's middle in r²SCAN (PAW, 480 eV). A barrier joins r²SCAN's Fermi level to the bulk's HSE06 band edges through the electrostatic potential in that middle, with spin–orbit coupling in the valence edge. It and the interface energy are means of the cell's two interfaces. The interface energy is against the bulk semiconductor and the strained contact, whose strain energy is the learned potential's, at the chemical potentials given, which are in the middle of any range that is left free, and against the pure element for any added atoms. That with no reservoir has each cell at the potentials that favour it least, of those that the two crystals allow. A relaxation has settled once its forces are under 0.12 eV/Å and the next step promises under 0.03 eV, or once they are under 0.35 eV/Å and two steps have gained under 0.03 eV.", "check_against_measurements": {"summary": "The calculated electron barriers were compared with 84 published values, for cleanly laid metals and a few silicides on 16 semiconductors, and their difference between two semiconductors under one contact was 0.42 eV off (root mean square), or 0.38 eV without two partly finished cases. Diamond, SiC, GaN and ZnO were then set aside, as their barriers had been 0.6 to 1.2 eV off in separate checks of changing the contact, and on the other eleven it was 0.30 eV off, against 0.58 eV for predicting none, with barriers that were 0.16 eV too low on average, and nearly 0.4 eV on ZnS, ZnTe and CdTe. The difference between two contacts on one III–V crystal was worse than predicting none, and so was that between two nitrides or other such compounds on Si or Ge. On Ge, counting a later comparison, six of the seven contacts that were calculated under 0.35 eV measure 0.49 to 0.60. The ordered alloys, InAs, GaSb, AlSb, AlP, BP, BAs, BeTe, CdSe, the polar faces of CdS, compound contacts on any of these but Si and Ge, hole barriers, interface energies and the effect of changing the face are unchecked.", "properties": {"electron barrier": {"bar": "missed, with an error in a change of 0.42 eV, against a bar of 0.40 and 1.50 for predicting no change, once two partly finished cases are counted", "least_change_taken_as_resolved": "0.45 eV"}}, "failed": {"a barrier's change between two contacts on one III–V crystal": "an error in a change of 0.22 eV, against a bar of 0.40 and 0.17 for predicting no change", "a barrier's change between two nitrides or other such compounds on Si or Ge": "an error in a change of 0.36 eV, against a bar of 0.40 and 0.26 for predicting no change"}}, "notes": ["every interface is clean and at 0 K; the search lets the outer 3 to 4 Å of each crystal mix, which for a reactive metal can take up most or all of the contact, as that may be only 11 Å thick", "the search is short and can miss the lowest arrangement, and the barriers have no image lowering or band bending", "the k-mesh is shifted to leave out the zone's centre, so states at a band's very edge aren't sampled; a negative barrier means that the Fermi level lies in the band, and its size is rough", "VASP supplied the band edges' small steps from the k-mesh to the true extrema, and the spin–orbit shift"], "caution": "Some of these results are doubtful; see the notes after them.", "electron_barrier_eV": 0.13, "hole_barrier_eV": 1.2, "hse06_band_gap_eV": 1.34, "interface_energy_J_per_m2": 0.72, "interface_energy_with_no_reservoir_J_per_m2": 1.81, "values_are": "means over the cells", "cells_without_a_result": 0, "barrier_standard_error_eV": 0.16, "barrier_standard_error_is": "from the difference between a cell's two interfaces", "chemical_potentials_against_the_elements_eV": {"In": -0.38, "P": -0.38, "Ti": -1.04, "C": -1.04}, "cells": [{"contact_face": "(100)", "contact_strains_percent": [1.7, 1.7], "area_angstrom2": 87.1, "formula": "C56In40P45Ti63", "electron_barrier_eV": 0.11, "hole_barrier_eV": 1.23, "interface_energy_J_per_m2": 0.83, "rough_electron_barriers_at_the_semiconductors_upper_and_lower_faces_from_the_field_in_its_middle_eV": [0.35, -0.13], "k_mesh": [4, 4, 1], "largest_force_eV_per_angstrom": 0.037, "relaxation_settled": true, "thickest_mixed_layer_angstrom": 0.0, "contact_atoms": 119, "contact_atoms_over_3.6_angstrom_from_the_semiconductors": 73, "structure_from_the_learned_potential": {"lattice_angstrom": [[4.174, 8.349, 0.0], [-8.349, 4.174, 0.0], [0.85, -0.316, 39.362]], "species": ["Ti", "Ti", "Ti", "Ti", "Ti", "Ti", "C", "Ti", "C", "Ti", "Ti", "C", "C", "C", "C", "C", "C", "C", "Ti", "Ti", "Ti", "Ti", "Ti", "Ti", "Ti", "Ti", "C", "C", "C", "Ti", "C", "C", "C", "P", "P", "P", "P", "P", "In", "In", "In", "In", "In", "P", "P", "P", "P", "P", "In", "In", "In", "In", "In", "P", "P", "P", "P", "P", "In", "In", "In", "In", "In", "P", "P", "P", "P", "P", "In", "In", "In", "In", "In", "P", "P", "P", "P", "P", "In", "In", "In", "In", "In", "P", "P", "P", "P", "P", "In", "In", "In", "In", "In", "P", "P", "P", "P", "P", "In", "In", "In", "In", "In", "P", "P", "P", "P", "P", "In", "In", "In", "In", "In", "P", "P", "P", "P", "P", "C", "C", "C", "C", "Ti", "Ti", "Ti", "C", "Ti", "Ti", "Ti", "Ti", "Ti", "Ti", "C", "C", "C", "Ti", "C", "C", "C", "C", "Ti", "C", "Ti", "Ti", "C", "Ti", "Ti", "Ti", "Ti", "Ti", "Ti", "Ti", "Ti", "Ti", "Ti", "Ti", "Ti", "Ti", "Ti", "C", "C", "C", "C", "C", "C", "C", "C", "C", "Ti", "Ti", "Ti", "Ti", "Ti", "Ti", "Ti", "Ti", "Ti", "C", "C", "C", "C", "C", "C", "C", "C", "C", "Ti", "Ti", "Ti", "Ti", "Ti", "Ti", "Ti", "Ti", "Ti", "C", "C", "C", "C", "C", "C", "C", "C", "C"], "cartesian_positions_angstrom": [[-5.967, 3.767, -15.524], [-4.576, 6.538, -15.501], [0.994, 3.769, -15.49], [-1.791, 5.159, -15.49], [2.383, 6.531, -15.479], [-3.181, 9.326, -15.46], [0.305, 5.841, -15.436], [-0.408, 7.898, -15.468], [-1.104, 3.06, -15.425], [-0.379, 0.974, -15.446], [-3.203, 2.382, -15.456], [1.688, 8.621, -15.409], [-3.902, 4.46, -15.395], [-6.644, 5.837, -15.377], [-1.115, 10.027, -15.357], [-5.252, 8.623, -15.346], [-3.866, 11.404, -15.332], [-2.508, 7.24, -15.347], [1.693, 8.61, -13.424], [-1.08, 3.114, -13.414], [0.288, 5.782, -13.404], [-3.661, 4.434, -13.37], [-0.947, 9.895, -13.345], [-6.823, 6.02, -13.347], [-5.448, 8.695, -13.314], [-4.095, 11.462, -13.288], [-0.354, 7.894, -13.305], [-0.419, 1.026, -13.282], [-1.763, 5.11, -13.286], [-2.329, 7.105, -13.277], [0.956, 3.769, -13.262], [-3.181, 2.331, -13.205], [2.361, 6.558, -13.144], [-3.173, 9.37, -12.522], [-4.613, 6.465, -12.404], [-3.811, 2.836, -11.552], [-0.346, 7.652, -11.538], [-0.084, 0.884, -11.524], [1.848, 6.296, -10.766], [-2.403, 6.312, -10.382], [-1.942, 10.355, -10.362], [-6.263, 6.21, -10.338], [-1.961, 1.993, -10.024], [2.07, 4.244, -9.061], [-6.202, 4.118, -8.88], [-1.991, 4.246, -8.834], [2.065, 8.132, -8.838], [-2.17, 8.357, -8.788], [-0.03, 8.307, -7.367], [-4.124, 4.168, -7.37], [-4.267, 8.397, -7.392], [0.019, -0.038, -7.401], [0.09, 4.218, -7.382], [-4.163, 2.069, -5.926], [-4.189, 6.281, -5.943], [-4.184, 10.442, -5.895], [0.011, 2.083, -5.961], [0.007, 6.254, -5.882], [2.087, 6.262, -4.428], [-2.087, 2.087, -4.428], [-2.087, 6.262, -4.428], [-2.087, 10.436, -4.428], [-6.262, 6.262, -4.428], [2.087, 8.349, -2.952], [-2.087, 4.174, -2.952], [-2.087, 8.349, -2.952], [-6.262, 4.174, -2.952], [2.087, 4.174, -2.952], [-4.174, 8.349, -1.476], [0.0, 0.0, -1.476], [0.0, 4.174, -1.476], [0.0, 8.349, -1.476], [-4.174, 4.174, -1.476], [-4.174, 10.436, 0.0], [0.0, 2.087, 0.0], [0.0, 6.262, 0.0], [-4.174, 2.087, 0.0], [-4.174, 6.262, 0.0], [-2.087, 6.262, 1.476], [-2.087, 10.436, 1.476], [-6.262, 6.262, 1.476], [2.087, 6.262, 1.476], [-2.087, 2.087, 1.476], [-2.087, 8.349, 2.952], [-6.262, 4.174, 2.952], [2.087, 4.174, 2.952], [2.087, 8.349, 2.952], [-2.087, 4.174, 2.952], [0.0, 4.174, 4.428], [0.0, 8.349, 4.428], [-4.174, 4.174, 4.428], [-4.174, 8.349, 4.428], [0.0, 0.0, 4.428], [0.023, 6.28, 5.918], [-4.201, 2.091, 5.918], [-4.138, 6.252, 5.912], [-4.22, 10.446, 5.917], [0.014, 2.065, 5.887], [-6.237, 6.19, 7.346], [2.071, 6.377, 7.452], [-2.077, 2.039, 7.35], [-2.052, 6.242, 7.397], [-2.142, 10.46, 7.378], [2.041, 4.16, 8.715], [-2.036, 4.122, 8.815], [-2.006, 8.36, 8.848], [2.173, 8.435, 9.022], [-6.304, 4.162, 8.956], [-4.19, 8.357, 10.099], [0.051, 3.626, 10.217], [-4.129, 3.691, 10.277], [0.028, 8.982, 10.369], [0.146, 0.696, 10.61], [2.954, 6.119, 11.476], [-4.386, 6.134, 11.486], [-0.901, 4.813, 12.452], [-2.387, 9.028, 12.537], [-2.287, 2.081, 12.636], [-7.866, 4.807, 13.028], [0.462, 7.641, 13.166], [-3.765, 6.263, 13.165], [-5.162, 3.469, 13.208], [-0.11, 2.605, 13.184], [1.166, 5.748, 13.213], [-0.248, 9.724, 13.247], [-5.088, 10.385, 13.231], [-3.213, 4.216, 13.232], [-4.513, 8.294, 13.25], [-1.587, 6.947, 13.262], [-3.042, 11.199, 13.289], [-5.845, 5.366, 13.296], [2.556, 8.243, 13.283], [-0.233, 2.757, 15.249], [-3.016, 4.144, 15.263], [1.133, 5.519, 15.276], [-3.756, 6.246, 15.321], [-1.641, 6.926, 15.281], [-4.435, 8.311, 15.29], [-0.248, 9.712, 15.304], [2.541, 8.33, 15.299], [-5.128, 10.379, 15.344], [-3.032, 11.091, 15.318], [0.442, 7.643, 15.354], [-2.325, 2.071, 15.367], [-5.83, 5.542, 15.336], [-5.118, 3.433, 15.384], [-0.922, 4.825, 15.373], [-7.899, 4.845, 15.396], [-2.334, 9.02, 15.403], [-6.521, 7.621, 15.44], [-0.256, 2.746, 17.493], [-5.8, 5.526, 17.496], [-3.038, 4.155, 17.48], [2.534, 8.309, 17.486], [-3.04, 11.101, 17.495], [-0.24, 9.71, 17.491], [1.149, 5.555, 17.484], [-4.42, 8.316, 17.498], [-1.646, 6.923, 17.479], [0.447, 7.62, 17.464], [-5.122, 10.4, 17.48], [-2.339, 9.008, 17.461], [-0.945, 4.837, 17.436], [-6.511, 7.621, 17.465], [-3.726, 6.229, 17.469], [-2.331, 2.059, 17.453], [-7.906, 4.835, 17.473], [-5.114, 3.447, 17.483], [-7.902, 4.836, 19.632], [-5.118, 3.446, 19.638], [-2.335, 2.054, 19.627], [-5.118, 10.405, 19.635], [-2.334, 9.011, 19.638], [0.448, 7.621, 19.629], [-6.51, 7.622, 19.63], [-3.724, 6.23, 19.635], [-0.944, 4.841, 19.62], [1.142, 5.532, 19.624], [-4.419, 8.314, 19.64], [-1.642, 6.924, 19.633], [-0.25, 2.749, 19.621], [-5.813, 5.53, 19.64], [-3.031, 4.141, 19.627], [2.534, 8.316, 19.632], [-3.03, 11.095, 19.643], [-0.25, 9.706, 19.636], [-3.04, 11.103, 21.78], [-0.239, 9.694, 21.774], [2.537, 8.321, 21.776], [-4.422, 8.32, 21.778], [-1.629, 6.924, 21.776], [1.143, 5.533, 21.766], [-5.828, 5.54, 21.77], [-3.017, 4.134, 21.764], [-0.25, 2.744, 21.771], [-6.505, 7.613, 21.782], [-3.725, 6.228, 21.819], [-0.949, 4.836, 21.777], [-7.897, 4.831, 21.796], [-5.121, 3.439, 21.818], [-2.342, 2.049, 21.798], [-5.11, 10.4, 21.802], [-2.333, 9.008, 21.832], [0.444, 7.619, 21.787]]}, "structure_relaxed_in_r2scan": {"lattice_angstrom": [[4.174, 8.349, 0.0], [-8.349, 4.174, 0.0], [0.868, -0.333, 39.315]], "species": ["Ti", "Ti", "Ti", "Ti", "Ti", "Ti", "C", "Ti", "C", "Ti", "Ti", "C", "C", "C", "C", "C", "C", "C", "Ti", "Ti", "Ti", "Ti", "Ti", "Ti", "Ti", "Ti", "C", "C", "C", "Ti", "C", "C", "C", "P", "P", "P", "P", "P", "In", "In", "In", "In", "In", "P", "P", "P", "P", "P", "In", "In", "In", "In", "In", "P", "P", "P", "P", "P", "In", "In", "In", "In", "In", "P", "P", "P", "P", "P", "In", "In", "In", "In", "In", "P", "P", "P", "P", "P", "In", "In", "In", "In", "In", "P", "P", "P", "P", "P", "In", "In", "In", "In", "In", "P", "P", "P", "P", "P", "In", "In", "In", "In", "In", "P", "P", "P", "P", "P", "In", "In", "In", "In", "In", "P", "P", "P", "P", "P", "C", "C", "C", "C", "Ti", "Ti", "Ti", "C", "Ti", "Ti", "Ti", "Ti", "Ti", "Ti", "C", "C", "C", "Ti", "C", "C", "C", "C", "Ti", "C", "Ti", "Ti", "C", "Ti", "Ti", "Ti", "Ti", "Ti", "Ti", "Ti", "Ti", "Ti", "Ti", "Ti", "Ti", "Ti", "Ti", "C", "C", "C", "C", "C", "C", "C", "C", "C", "Ti", "Ti", "Ti", "Ti", "Ti", "Ti", "Ti", "Ti", "Ti", "C", "C", "C", "C", "C", "C", "C", "C", "C", "Ti", "Ti", "Ti", "Ti", "Ti", "Ti", "Ti", "Ti", "Ti", "C", "C", "C", "C", "C", "C", "C", "C", "C"], "cartesian_positions_angstrom": [[-5.989, 3.794, -15.487], [-4.588, 6.562, -15.468], [0.968, 3.801, -15.478], [-1.802, 5.178, -15.48], [2.36, 6.559, -15.462], [-3.202, 9.356, -15.45], [0.283, 5.864, -15.416], [-0.413, 7.927, -15.449], [-1.118, 3.095, -15.404], [-0.406, 1.005, -15.448], [-3.218, 2.41, -15.452], [1.67, 8.649, -15.391], [-3.911, 4.491, -15.367], [-6.668, 5.866, -15.363], [-1.126, 10.055, -15.343], [-5.278, 8.657, -15.318], [-3.889, 11.434, -15.333], [-2.517, 7.26, -15.336], [1.672, 8.64, -13.394], [-1.093, 3.132, -13.388], [0.28, 5.818, -13.367], [-3.671, 4.446, -13.318], [-0.966, 9.926, -13.322], [-6.845, 6.026, -13.324], [-5.47, 8.73, -13.284], [-4.109, 11.508, -13.278], [-0.372, 7.921, -13.309], [-0.452, 1.065, -13.272], [-1.764, 5.13, -13.244], [-2.33, 7.136, -13.267], [0.935, 3.796, -13.258], [-3.186, 2.359, -13.203], [2.348, 6.596, -13.185], [-3.189, 9.406, -12.535], [-4.638, 6.503, -12.439], [-3.782, 2.828, -11.532], [-0.304, 7.714, -11.532], [-0.081, 0.856, -11.522], [1.864, 6.291, -10.768], [-2.312, 6.222, -10.477], [-1.904, 10.322, -10.39], [-6.286, 6.208, -10.355], [-1.946, 1.965, -10.001], [2.095, 4.23, -9.05], [-6.205, 4.096, -8.905], [-1.99, 4.238, -8.841], [2.07, 8.106, -8.813], [-2.156, 8.296, -8.825], [-0.041, 8.295, -7.371], [-4.128, 4.166, -7.384], [-4.24, 8.372, -7.404], [0.029, -0.056, -7.394], [0.107, 4.21, -7.395], [-4.166, 2.067, -5.925], [-4.186, 6.268, -5.928], [-4.178, 10.419, -5.888], [0.01, 2.079, -5.955], [0.006, 6.242, -5.876], [2.087, 6.262, -4.428], [-2.087, 2.087, -4.428], [-2.087, 6.262, -4.428], [-2.087, 10.436, -4.428], [-6.262, 6.262, -4.428], [2.087, 8.349, -2.952], [-2.087, 4.174, -2.952], [-2.087, 8.349, -2.952], [-6.262, 4.174, -2.952], [2.087, 4.174, -2.952], [-4.174, 8.349, -1.476], [0.0, 0.0, -1.476], [0.0, 4.174, -1.476], [0.0, 8.349, -1.476], [-4.174, 4.174, -1.476], [-4.174, 10.436, 0.0], [0.0, 2.087, 0.0], [0.0, 6.262, 0.0], [-4.174, 2.087, 0.0], [-4.174, 6.262, 0.0], [-2.087, 6.262, 1.476], [-2.087, 10.436, 1.476], [-6.262, 6.262, 1.476], [2.087, 6.262, 1.476], [-2.087, 2.087, 1.476], [-2.087, 8.349, 2.952], [-6.262, 4.174, 2.952], [2.087, 4.174, 2.952], [2.087, 8.349, 2.952], [-2.087, 4.174, 2.952], [0.0, 4.174, 4.428], [0.0, 8.349, 4.428], [-4.174, 4.174, 4.428], [-4.174, 8.349, 4.428], [0.0, 0.0, 4.428], [0.004, 6.271, 5.909], [-4.213, 2.092, 5.902], [-4.155, 6.25, 5.906], [-4.216, 10.44, 5.907], [0.017, 2.07, 5.89], [-6.235, 6.182, 7.384], [2.061, 6.338, 7.437], [-2.092, 2.048, 7.336], [-2.072, 6.207, 7.406], [-2.146, 10.448, 7.392], [2.038, 4.152, 8.762], [-2.077, 4.097, 8.843], [-2.002, 8.333, 8.837], [2.161, 8.417, 8.963], [-6.316, 4.135, 8.981], [-4.164, 8.383, 10.121], [0.024, 3.554, 10.228], [-4.175, 3.667, 10.358], [0.044, 8.967, 10.33], [0.071, 0.61, 10.606], [3.012, 6.234, 11.48], [-4.382, 6.158, 11.488], [-0.875, 4.822, 12.447], [-2.383, 9.027, 12.554], [-2.284, 2.08, 12.664], [-7.858, 4.807, 13.062], [0.454, 7.632, 13.174], [-3.773, 6.26, 13.178], [-5.164, 3.493, 13.196], [-0.109, 2.587, 13.172], [1.181, 5.761, 13.203], [-0.258, 9.76, 13.204], [-5.092, 10.398, 13.255], [-3.197, 4.23, 13.23], [-4.501, 8.312, 13.233], [-1.595, 6.943, 13.244], [-3.058, 11.2, 13.264], [-5.84, 5.39, 13.294], [2.559, 8.243, 13.282], [-0.232, 2.764, 15.244], [-3.019, 4.151, 15.26], [1.131, 5.529, 15.274], [-3.755, 6.254, 15.32], [-1.636, 6.939, 15.259], [-4.424, 8.325, 15.283], [-0.253, 9.72, 15.277], [2.536, 8.339, 15.297], [-5.117, 10.385, 15.345], [-3.026, 11.1, 15.302], [0.438, 7.659, 15.354], [-2.323, 2.083, 15.371], [-5.833, 5.548, 15.336], [-5.128, 3.43, 15.378], [-0.919, 4.823, 15.385], [-7.902, 4.848, 15.399], [-2.331, 9.032, 15.408], [-6.523, 7.628, 15.424], [-0.254, 2.751, 17.498], [-5.802, 5.536, 17.493], [-3.036, 4.161, 17.479], [2.534, 8.32, 17.488], [-3.042, 11.106, 17.496], [-0.242, 9.721, 17.488], [1.149, 5.56, 17.486], [-4.418, 8.322, 17.497], [-1.643, 6.931, 17.489], [0.448, 7.627, 17.458], [-5.12, 10.41, 17.473], [-2.337, 9.015, 17.451], [-0.945, 4.849, 17.431], [-6.508, 7.63, 17.448], [-3.725, 6.237, 17.464], [-2.334, 2.067, 17.447], [-7.906, 4.843, 17.463], [-5.113, 3.456, 17.474], [-7.898, 4.842, 19.621], [-5.122, 3.454, 19.614], [-2.337, 2.064, 19.611], [-5.118, 10.409, 19.617], [-2.33, 9.021, 19.626], [0.45, 7.628, 19.618], [-6.51, 7.63, 19.62], [-3.725, 6.234, 19.617], [-0.941, 4.847, 19.613], [1.143, 5.54, 19.609], [-4.421, 8.324, 19.623], [-1.638, 6.931, 19.615], [-0.248, 2.76, 19.606], [-5.812, 5.538, 19.624], [-3.031, 4.152, 19.614], [2.533, 8.323, 19.617], [-3.027, 11.105, 19.624], [-0.251, 9.716, 19.62], [-3.04, 11.106, 21.748], [-0.241, 9.707, 21.742], [2.538, 8.327, 21.741], [-4.419, 8.324, 21.745], [-1.632, 6.935, 21.75], [1.145, 5.542, 21.739], [-5.821, 5.549, 21.742], [-3.023, 4.146, 21.734], [-0.248, 2.754, 21.736], [-6.504, 7.622, 21.759], [-3.725, 6.239, 21.8], [-0.947, 4.848, 21.758], [-7.9, 4.844, 21.771], [-5.118, 3.452, 21.802], [-2.342, 2.063, 21.774], [-5.109, 10.408, 21.775], [-2.332, 9.018, 21.804], [0.445, 7.628, 21.764]]}}, {"contact_face": "(110)", "contact_strains_percent": [2.3, -3.5], "area_angstrom2": 52.3, "formula": "C30In24P28Ti37", "electron_barrier_eV": 0.16, "hole_barrier_eV": 1.17, "interface_energy_J_per_m2": 0.6, "rough_electron_barriers_at_the_semiconductors_upper_and_lower_faces_from_the_field_in_its_middle_eV": [-0.06, 0.39], "k_mesh": [6, 4, 1], "largest_force_eV_per_angstrom": 0.09, "relaxation_settled": true, "thickest_mixed_layer_angstrom": 1.2, "contact_atoms": 67, "contact_atoms_over_3.6_angstrom_from_the_semiconductors": 37, "structure_from_the_learned_potential": {"lattice_angstrom": [[4.174, 4.174, 0.0], [-8.349, 4.174, 0.0], [-2.113, 1.52, 38.448]], "species": ["C", "C", "Ti", "Ti", "Ti", "Ti", "C", "C", "Ti", "Ti", "Ti", "Ti", "C", "C", "C", "C", "Ti", "Ti", "Ti", "Ti", "C", "P", "P", "P", "P", "In", "In", "In", "P", "P", "P", "In", "In", "In", "P", "P", "P", "In", "In", "In", "P", "P", "P", "In", "In", "In", "P", "P", "P", "In", "In", "In", "P", "P", "P", "In", "In", "In", "P", "P", "P", "In", "In", "In", "P", "P", "P", "In", "In", "In", "Ti", "P", "P", "P", "C", "Ti", "Ti", "Ti", "Ti", "C", "C", "C", "C", "Ti", "Ti", "Ti", "Ti", "C", "C", "C", "Ti", "Ti", "C", "Ti", "Ti", "C", "C", "C", "C", "Ti", "Ti", "Ti", "Ti", "C", "C", "C", "C", "Ti", "Ti", "Ti", "Ti", "C", "C", "C", "C", "Ti", "Ti", "Ti", "Ti"], "cartesian_positions_angstrom": [[-1.395, 4.019, -16.293], [-3.484, 1.929, -16.278], [-2.977, 5.599, -16.286], [0.187, 2.444, -16.285], [2.253, 4.548, -16.281], [-5.047, 3.493, -16.279], [-4.524, 7.159, -16.204], [-6.613, 5.06, -16.203], [-2.4, 3.001, -14.874], [-0.392, 5.035, -14.86], [-5.564, 6.111, -14.757], [-7.661, 4.024, -14.736], [-4.003, 4.519, -14.682], [1.204, 3.509, -14.67], [-1.917, 6.612, -14.667], [-0.877, 1.43, -14.661], [2.132, 4.666, -13.276], [-4.924, 3.35, -13.276], [-2.906, 5.507, -13.266], [0.105, 2.539, -13.248], [-1.393, 4.03, -13.124], [-6.479, 5.048, -12.63], [-4.608, 7.204, -12.587], [-2.614, 2.975, -12.301], [-0.202, 5.065, -12.246], [-2.253, 6.273, -10.51], [1.382, 2.04, -10.248], [-1.486, 2.147, -10.1], [2.092, 4.141, -8.91], [-6.281, 4.132, -8.898], [-2.055, 4.274, -8.826], [-4.176, 4.171, -7.419], [4.17, 4.11, -7.381], [0.032, 4.231, -7.355], [-4.181, 6.23, -5.898], [0.003, 2.076, -5.938], [-4.168, 2.12, -5.892], [-2.087, 2.087, -4.428], [-2.087, 6.262, -4.428], [-6.262, 6.262, -4.428], [-2.087, 4.174, -2.952], [-6.262, 4.174, -2.952], [2.087, 4.174, -2.952], [4.174, 4.174, -1.476], [0.0, 4.174, -1.476], [-4.174, 4.174, -1.476], [0.0, 2.087, 0.0], [-4.174, 2.087, 0.0], [-4.174, 6.262, 0.0], [-2.087, 6.262, 1.476], [2.087, 2.087, 1.476], [-2.087, 2.087, 1.476], [-6.262, 4.174, 2.952], [2.087, 4.174, 2.952], [-2.087, 4.174, 2.952], [0.0, 4.174, 4.428], [-4.174, 4.174, 4.428], [0.0, 0.0, 4.428], [-4.202, 2.095, 5.893], [-4.226, 6.269, 5.944], [0.081, 2.068, 5.927], [2.097, 2.096, 7.524], [-2.064, 2.043, 7.264], [-2.124, 6.357, 7.354], [-2.021, 4.175, 8.674], [1.984, 4.267, 8.903], [-6.226, 4.127, 9.061], [-3.855, 3.628, 10.279], [-0.156, 4.629, 10.39], [-0.251, 0.152, 10.53], [-2.218, 6.832, 11.24], [-0.311, 2.386, 12.226], [-3.704, 5.366, 12.311], [1.705, 4.553, 12.412], [-5.652, 3.451, 12.851], [0.05, 6.196, 12.997], [-1.912, 3.981, 13.026], [-7.061, 4.927, 13.068], [-5.074, 7.127, 13.072], [-0.898, 5.025, 14.391], [-2.973, 2.943, 14.407], [-4.028, 8.157, 14.429], [-6.123, 6.07, 14.444], [-2.466, 6.579, 14.497], [-4.584, 4.47, 14.502], [0.67, 3.456, 14.508], [-1.427, 1.384, 14.511], [1.704, 4.504, 15.951], [-0.377, 2.411, 15.962], [-5.609, 3.437, 15.979], [0.138, 6.067, 16.011], [-1.955, 3.988, 16.014], [-3.514, 5.537, 15.979], [-5.067, 7.1, 16.027], [-7.167, 5.02, 16.03], [-0.897, 5.016, 17.536], [-4.036, 8.151, 17.546], [-2.986, 2.93, 17.534], [-6.122, 6.064, 17.543], [0.664, 3.459, 17.553], [-2.469, 6.58, 17.549], [-1.425, 1.371, 17.552], [-4.555, 4.495, 17.545], [-5.597, 3.45, 19.079], [-0.378, 2.41, 19.094], [-3.511, 5.536, 19.08], [1.708, 4.497, 19.094], [0.147, 6.061, 19.088], [-7.167, 5.024, 19.093], [-1.94, 3.973, 19.089], [-5.08, 7.11, 19.092], [-6.125, 6.064, 20.644], [-0.893, 5.014, 20.643], [-4.037, 8.151, 20.642], [-2.982, 2.925, 20.643], [-4.555, 4.495, 20.602], [0.666, 3.456, 20.636], [-2.465, 6.586, 20.603], [-1.421, 1.369, 20.636]]}, "structure_relaxed_in_r2scan": {"lattice_angstrom": [[4.174, 4.174, 0.0], [-8.349, 4.174, 0.0], [-2.115, 1.52, 38.418]], "species": ["C", "C", "Ti", "Ti", "Ti", "Ti", "C", "C", "Ti", "Ti", "Ti", "Ti", "C", "C", "C", "C", "Ti", "Ti", "Ti", "Ti", "C", "P", "P", "P", "P", "In", "In", "In", "P", "P", "P", "In", "In", "In", "P", "P", "P", "In", "In", "In", "P", "P", "P", "In", "In", "In", "P", "P", "P", "In", "In", "In", "P", "P", "P", "In", "In", "In", "P", "P", "P", "In", "In", "In", "P", "P", "P", "In", "In", "In", "Ti", "P", "P", "P", "C", "Ti", "Ti", "Ti", "Ti", "C", "C", "C", "C", "Ti", "Ti", "Ti", "Ti", "C", "C", "C", "Ti", "Ti", "C", "Ti", "Ti", "C", "C", "C", "C", "Ti", "Ti", "Ti", "Ti", "C", "C", "C", "C", "Ti", "Ti", "Ti", "Ti", "C", "C", "C", "C", "Ti", "Ti", "Ti", "Ti"], "cartesian_positions_angstrom": [[-1.392, 4.024, -16.282], [-3.478, 1.935, -16.278], [-2.99, 5.619, -16.296], [0.212, 2.427, -16.297], [2.266, 4.55, -16.289], [-5.045, 3.496, -16.281], [-4.514, 7.158, -16.225], [-6.612, 5.067, -16.223], [-2.39, 3.011, -14.876], [-0.386, 5.034, -14.873], [-5.55, 6.108, -14.752], [-7.66, 4.034, -14.71], [-3.992, 4.513, -14.68], [1.204, 3.523, -14.688], [-1.902, 6.61, -14.667], [-0.877, 1.436, -14.676], [2.156, 4.645, -13.287], [-4.929, 3.349, -13.264], [-2.896, 5.507, -13.26], [0.114, 2.564, -13.256], [-1.387, 4.024, -13.123], [-6.479, 5.07, -12.651], [-4.604, 7.18, -12.63], [-2.612, 2.952, -12.304], [-0.182, 5.09, -12.269], [-2.297, 6.247, -10.489], [1.371, 2.024, -10.256], [-1.477, 2.161, -10.074], [2.084, 4.139, -8.911], [-6.283, 4.128, -8.898], [-2.073, 4.272, -8.786], [-4.196, 4.172, -7.4], [4.165, 4.112, -7.386], [0.034, 4.229, -7.351], [-4.183, 6.238, -5.886], [0.001, 2.074, -5.926], [-4.17, 2.119, -5.879], [-2.087, 2.087, -4.428], [-2.087, 6.262, -4.428], [-6.262, 6.262, -4.428], [-2.087, 4.174, -2.952], [-6.262, 4.174, -2.952], [2.087, 4.174, -2.952], [4.174, 4.174, -1.476], [0.0, 4.174, -1.476], [-4.174, 4.174, -1.476], [0.0, 2.087, 0.0], [-4.174, 2.087, 0.0], [-4.174, 6.262, 0.0], [-2.087, 6.262, 1.476], [2.087, 2.087, 1.476], [-2.087, 2.087, 1.476], [-6.262, 4.174, 2.952], [2.087, 4.174, 2.952], [-2.087, 4.174, 2.952], [0.0, 4.174, 4.428], [-4.174, 4.174, 4.428], [0.0, 0.0, 4.428], [-4.193, 2.093, 5.883], [-4.24, 6.266, 5.927], [0.071, 2.072, 5.911], [2.082, 2.086, 7.526], [-2.058, 2.047, 7.274], [-2.129, 6.326, 7.331], [-2.024, 4.169, 8.705], [1.967, 4.262, 8.906], [-6.256, 4.103, 9.009], [-3.902, 3.632, 10.274], [-0.163, 4.648, 10.432], [-0.232, 0.129, 10.502], [-2.218, 6.818, 11.267], [-0.279, 2.392, 12.305], [-3.703, 5.352, 12.33], [1.739, 4.57, 12.476], [-5.658, 3.443, 12.899], [0.046, 6.195, 12.992], [-1.9, 3.977, 12.998], [-7.058, 4.922, 13.065], [-5.069, 7.129, 13.067], [-0.899, 5.025, 14.396], [-2.97, 2.943, 14.421], [-4.024, 8.149, 14.438], [-6.114, 6.073, 14.454], [-2.45, 6.58, 14.532], [-4.58, 4.46, 14.53], [0.681, 3.462, 14.524], [-1.424, 1.409, 14.524], [1.712, 4.512, 15.984], [-0.362, 2.416, 15.992], [-5.602, 3.44, 15.995], [0.154, 6.068, 16.036], [-1.942, 3.981, 16.022], [-3.513, 5.543, 15.995], [-5.064, 7.099, 16.05], [-7.166, 5.032, 16.056], [-0.893, 5.021, 17.537], [-4.033, 8.157, 17.547], [-2.983, 2.935, 17.534], [-6.117, 6.065, 17.545], [0.666, 3.469, 17.553], [-2.465, 6.575, 17.55], [-1.417, 1.372, 17.552], [-4.552, 4.493, 17.553], [-5.596, 3.455, 19.072], [-0.373, 2.415, 19.088], [-3.506, 5.54, 19.075], [1.712, 4.504, 19.086], [0.157, 6.058, 19.078], [-7.169, 5.031, 19.082], [-1.933, 3.975, 19.079], [-5.077, 7.114, 19.085], [-6.121, 6.068, 20.623], [-0.893, 5.019, 20.618], [-4.035, 8.155, 20.622], [-2.98, 2.934, 20.618], [-4.554, 4.492, 20.578], [0.669, 3.456, 20.625], [-2.459, 6.592, 20.578], [-1.418, 1.371, 20.626]]}}], "notes_on_the_results": {"notes": ["in cells 1 and 2 the two interfaces together are rich in the semiconductor's anions, as the search could choose among a face's endings and add atoms; a real contact with fewer to draw on could have another barrier", "at electron barriers under 0.09 eV the Fermi level is inside r²SCAN's own conduction band, whose electrons may hold the barrier up", "the search could add or remove atoms at the chemical potentials given, as if from a reservoir, and the interface energy includes what that gained; had the two crystals been their only source, with pure elements left over, the same cells would give 1.81 J/m², or less if those elements reacted in turn"]}, "run_times": ["structure search with the learned potential PET-MAD, 4 runs (119 to 204 atoms): 691 to 1,209 s each on 16 vCPUs (AMD EPYC).", "r²SCAN relaxation in our DFT code, 2 runs (119 to 204 atoms): 288 to 475 s each on 16 vCPUs (Intel Xeon).", "r²SCAN single point in our DFT code (204 atoms): 916 s on 60 vCPUs (AMD EPYC).", "r²SCAN single point in our DFT code (119 atoms): 540 s on 16 vCPUs (Intel Xeon)."]}